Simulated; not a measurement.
{"subject": "Segregation of S in place of Al to the coincidence interface of Al3Sc(111) with Ti(0001)", "series": ["Guests in place of Al at the coincidence interface of Al3Sc(111) with Ti(0001), in which the guest changes", "S in place of Al at the interfaces of Al3Sc (L12), in which the other material or the faces that meet changes"], "method": "Plane-wave PAW r²SCAN in our DFT code, at a cutoff of 360 eV, with no spin–orbit coupling, zero-point energy or entropy. The periodic cell has 120 sites and one guest for every 0.87 nm² of the interface, 10.0 Å from its images. Its size is fixed, and its second interface, whose atoms are held, is 14.2 Å away across the Al3Sc. The learned potential PET-MAD proposed forms at the interface from 24 starts. r²SCAN relaxed 2 of those forms, mostly the likeliest to be lowest. The perfect crystal, in a cell of 108 sites, was searched likewise. Throughout, the perfect crystal included, the guest replaces one Al atom. It may prefer another sort of site, which isn't compared here. A guest beside a vacancy wasn't tried, and a large one may lie lower there. Nor was it tried on the sites of the Ti or inside that, where it may lie lower. Relaxations ran to 0.015 eV/Å, looser than the program's default, on 4 k-points with a Gaussian smearing of 0.25 eV. Each energy is a single point on 27 k-points, at a smearing of 0.15 eV, with a search for lower electronic states, extrapolated to no smearing. In those the program solves a few k-points and interpolates to the rest, which isn't its default, and the search's trials take a coarser mesh. The other cells' meshes are about as dense. The other methods are such single points on r²SCAN's lowest structures, scaled to their own volume of Al3Sc: PBEsol (330 eV, lengths × 0.9961) and RPBE (330 eV, lengths × 1.0128). Neighbours are an element's atoms up to 1.25 times as far as its nearest. A Bader charge is left out where the program warned that the basins are ill-defined. A segregation energy is a form's energy less that of the guest's lowest form in the perfect crystal, so a negative one means that the interface binds it. Whether the guest would dissolve or precipitate isn't tested.", "known_errors": "In our tests on 6 cases at interfaces, twice the area moved the lowest segregation energy by 0.04 eV on average (8% of the mean size, and at most 0.11 eV), and the change in the work of separation by 0.07 eV on average (8% of the mean size, and at most 0.18 eV). Harder searches on other potentials found a form over 0.05 eV lower, in the bulk or at the interface, in none of 20 random cases, and on the faces in 4 of 20. None of those tests had a compound wire or SiO2. ", "lab_check": "Too few measurements could be compared to pass or fail our segregation energies at interfaces. Against the only one, a loosely measured enthalpy at Al's interface with Al₂O₃, r²SCAN bound the guest too weakly, by 57% of the measured size.", "clean_interface": {"method": "r²SCAN", "surface_cells_of_wire_and_partner": [1, 4], "angle_between_their_shortest_lattice_vectors_deg": 0.0, "wire_strain_percent": 0, "partner_principal_strains_percent": [-1.6, -1.6], "wire_thickness_A": 14.2, "partner_thickness_A": 9.5, "wire_atoms_in_a_full_layer": 12, "wire_atoms_added_at_the_interface": 0, "wires_outer_layers": [{"atoms": 12, "spacing_from_the_partners_first_layer_A": 2.37}], "pairs_across_the_interface": {"Al-Ti": {"shortest_A": 2.79, "within_3.37_A": {"pairs_per_nm2": 31.1, "mean_A": 2.86}}, "Sc-Ti": {"shortest_A": 3.02, "within_3.96_A": {"pairs_per_nm2": 10.4, "mean_A": 3.02}}}, "work_of_separation_J_m2": 3.39, "work_of_parting_one_layer_within_the_wire_J_m2": 2.6, "found_by": "learned potentials' searches over translations and the number of the wire's formula units, with the lowest forms relaxed in r²SCAN. The orientation and termination were chosen, and the interface was kept sharp."}, "in_the_perfect_crystal": [{"form": "in place of Al", "r²SCAN": {"site_without_the_guest": {"neighbours": "4 Sc at a mean 2.89 Å and 8 Al at a mean 2.89 Å", "Voronoi_volume_A3": 17.1}, "guest_off_that_site_A": 0.51, "guest_to_neighbours_A": {"Al": [2.64, 2.64, 2.65, 2.65], "Sc": [2.81, 2.82, 2.82, 2.84]}, "guest_Voronoi_volume_A3": 17.0, "largest_move_of_the_host_A": 0.12, "guest_Bader_charge_e": -1.68, "guest_Hirshfeld_moment_muB": 0.0}, "PBEsol": {"guest_Hirshfeld_moment_muB": 0.0}, "RPBE": {"guest_Hirshfeld_moment_muB": 0.0}}], "at_the_interface": [{"form": "in place of Al, 0.6 Å from the plane", "such_places_per_nm2": 10.37, "r²SCAN": {"site_without_the_guest": {"neighbours": "3 Ti at a mean 2.86 Å, 6 Al at a mean 2.89 Å and 3 Sc at a mean 2.92 Å", "Voronoi_volume_A3": 17.1}, "guest_off_that_site_A": 0.68, "guest_to_neighbours_A": {"Ti": [2.46, 2.46, 2.46], "Al": [2.65, 2.65], "Sc": [2.8, 2.8]}, "guest_Voronoi_volume_A3": 16.5, "largest_move_of_the_host_A": 0.24, "guest_Hirshfeld_moment_muB": 0.0, "segregation_energy_eV": -1.4}, "PBEsol": {"guest_Hirshfeld_moment_muB": 0.0}, "RPBE": {"guest_Hirshfeld_moment_muB": 0.0}}, {"form": "in place of Al, 3.6 Å from the plane", "such_places_per_nm2": 10.37, "r²SCAN": {"site_without_the_guest": {"neighbours": "4 Sc at a mean 2.88 Å and 8 Al at a mean 2.90 Å", "Voronoi_volume_A3": 17.1}, "guest_to_neighbours_A": {"Sc": [2.66, 2.68, 2.74, 2.75], "Al": [2.79, 2.8, 2.93, 2.94, 3.1, 3.11, 3.24, 3.25]}, "guest_Voronoi_volume_A3": 17.0, "largest_move_of_the_host_A": 0.27, "guest_Hirshfeld_moment_muB": 0.0, "segregation_energy_eV": -0.2}}], "lowest_form": {"segregation_energy_eV": {"r²SCAN": -1.4, "PBEsol": -1.26, "RPBE": -1.17}, "agreement": "The methods agree on the sign. In r²SCAN, PBEsol and RPBE the interface binds the guest. They span 0.23 eV, or 16% of the largest.", "second_code": "On the same structures and the relaxations' k-points, VASP's r²SCAN differs from our DFT code's by +0.002 eV, or 0.1% of the value."}, "cohesion": {"method": "The cell is parted between its two materials by 13 Å of vacuum, with a dipole correction, and relaxed. The change in the work of separation is the guest's energy on the faces less that in its lowest form at the interface (Rice and Wang's measure), so a positive one strengthens it and a negative one embrittles it. This is ideal brittle parting, with no plasticity, and it matters only as far as the guest gathers there. r²SCAN relaxed 3 of the potential's forms on the faces. The two materials stay joined at the cell's second interface.", "lab_check": "This sort missed its lab check, of the sign of a guest's effect on adhesion. With the guest in the lowest form that counted on either face, r²SCAN (in some cases r²SCAN+rVV10) had the right sign in 12 of 13 cases where it lowers a measured adhesion, and in 6 of 11 where it raises one (3 of 11 before we found values on oxides' faces unsound, and stopped counting them). With the guest kept on the wire's face those were 9 of 13 and 9 of 11. Most of the measurements are loose, and a bare face can be far more reactive than a real one.", "doubts": ["Some of these results are doubtful; see the notes after them."], "with_the_guest_on_the_face_of_the_wire": {"form": "1.6 Å beyond the outermost plane of the face of Al3Sc, with one Al site left empty 3.5 Å away", "r²SCAN": {"site_without_the_guest": {"neighbours": "6 Al at a mean 2.91 Å and 3 Sc at a mean 2.95 Å"}, "guest_off_that_site_A": 3.55, "guest_to_neighbours_A": {"Al": [2.31, 2.38], "Sc": [2.44]}, "largest_move_of_the_host_A": 0.22, "guest_Hirshfeld_moment_muB": 0.0, "change_in_work_function_eV": 0.02, "segregation_energy_eV": -2.16}, "PBEsol": {"guest_Hirshfeld_moment_muB": 0.0}, "RPBE": {"guest_Hirshfeld_moment_muB": 0.0}, "change_in_work_of_separation_eV_per_guest": {"r²SCAN": -0.75, "PBEsol": -0.4, "RPBE": -0.78}, "at_this_coverage": {"r²SCAN": {"J_m2": -0.14, "percent_of_the_clean_work": -4.1}}, "agreement": "The methods agree on the sign. In r²SCAN, PBEsol and RPBE it lowers the work of this parting, which isn't the easiest. They span 0.38 eV, or 49% of the largest."}, "with_the_guest_on_the_face_of_the_other_material": {"form": "1.8 Å beyond the outermost plane of the face of Ti, with one Al site left empty on the other face", "r²SCAN": {"site_without_the_guest": {"neighbours": "6 Al at a mean 2.91 Å and 3 Sc at a mean 2.95 Å"}, "guest_to_neighbours_A": {"Ti": [2.4, 2.4, 2.4]}, "largest_move_of_the_host_A": 0.19, "guest_Hirshfeld_moment_muB": 0.07, "change_in_work_function_eV": 0.31, "segregation_energy_eV": -3.05}, "PBEsol": {"guest_Hirshfeld_moment_muB": 0.01}, "RPBE": {"guest_Hirshfeld_moment_muB": 0.05}, "change_in_work_of_separation_eV_per_guest": {"r²SCAN": -1.65, "PBEsol": -1.35, "RPBE": -1.67}, "at_this_coverage": {"r²SCAN": {"J_m2": -0.3, "percent_of_the_clean_work": -9.0}}, "agreement": "The methods agree on the sign. In r²SCAN, PBEsol and RPBE it lowers the work of separation of the interface. They span 0.32 eV, or 19% of the largest."}, "notes_on_the_results": {"doubts": ["In r²SCAN, PBEsol and RPBE, on the faces, the cell without the guest is magnetic, and the guest can change its moments.", "The clean Al3Sc parts more easily within itself, so this isn't where the joint would break, and its own atoms may also gain by staying on the other face."]}}, "structure": {"about": "The lowest form at the interface, relaxed in r²SCAN, in Å, from the guest outwards. The interface is normal to z.", "cell": [[8.669, 5.005, 0.0], [-8.669, 5.005, 0.0], [-2.89, 1.668, 23.633]], "atoms": "S 0.00 0.00 0.00; Ti -1.16 -1.02 1.92; Ti 0.31 1.51 1.92; Ti 1.77 -1.02 1.38; Al -2.59 -0.15 -0.57; Al -1.17 2.31 -0.57; Sc -0.97 -2.53 -0.69; Sc 1.71 2.11 -0.69; Al -1.07 -1.05 -3.09; Al 0.38 1.46 -3.09; Ti -2.56 1.48 1.84; Al 1.88 -2.89 -0.61; Al 3.44 -0.18 -0.61; Sc 1.82 -1.05 -2.95; Ti 3.28 1.44 1.80; Ti 0.39 -3.56 1.80; Al -2.51 1.45 -3.00; Ti -1.12 0.65 4.18; Ti -1.09 3.95 1.65; Ti -3.96 -1.04 1.65; Ti 0.40 -1.85 4.00; Ti 1.81 0.57 4.00; Sc -3.97 2.29 -0.70; Al 0.40 -3.56 -2.97; Al 3.28 1.44 -2.97; Ti -2.53 -3.53 1.80; Ti 1.79 3.95 1.80; Sc -3.94 -1.05 -3.01; Sc -1.06 3.94 -3.01; Ti 4.72 -1.02 1.81; Ti -2.59 -1.88 4.08; Ti 0.34 3.18 4.08; Al 4.72 2.26 -0.57; Ti 3.20 -1.85 3.95; Al -5.48 -0.27 -0.57; Sc -1.08 0.63 -5.39; Al 4.73 -1.02 -2.99; Al 0.39 -1.88 -5.38; Al 1.82 0.61 -5.38; Ti -3.98 0.60 4.05; Ti -2.52 3.15 4.06; Ti -5.43 1.42 1.81; Ti 3.24 3.14 4.03; Al 6.16 -0.12 -0.57; Al -2.51 -1.89 -5.37; Al 0.38 3.12 -5.38; Ti 4.70 0.63 4.15; Al -5.42 1.43 -2.99; Al 3.26 -1.88 -5.36; Ti 0.34 1.44 6.52; Ti -1.08 -1.02 6.52; Ti 1.81 -1.05 6.37; Al -3.96 0.62 -5.38; Al 6.15 1.45 -2.96; Al -1.06 -4.39 -5.36; Al 3.27 3.12 -5.36; Ti -2.50 1.44 6.53; Sc 1.82 -4.39 -5.35; Sc 4.71 0.62 -5.35; Ti 3.27 1.45 6.51; Ti 0.38 -3.56 6.50; Al -6.84 -1.04 -2.96; Ti -3.99 -1.04 6.41; Ti -1.09 3.97 6.41; Al 0.38 -0.22 -7.73; Ti -6.87 0.62 4.15; Ti 4.68 -1.02 6.51; Al -2.52 -0.22 -7.73; Al -1.07 2.30 -7.73; Al -8.26 -0.22 -0.57; Sc -1.07 -2.72 -7.76; Sc 1.82 2.29 -7.76; Al 6.15 -1.88 -5.38; Al 3.26 -0.22 -7.73; Al 1.82 -2.71 -7.73; Ti 7.57 0.63 4.03; Ti -5.45 1.46 6.51; Ti 1.81 0.61 8.73; Ti 0.37 -1.87 8.73; Ti -1.08 0.62 8.93; Ti 6.11 1.43 6.52; Ti 0.35 3.13 8.73; Ti -2.54 -1.87 8.73; Al 0.38 -5.22 -7.73; Al 4.70 2.28 -7.73; Al -5.41 -0.21 -7.73; Sc 4.70 -2.72 -7.76; Ti 3.24 -1.87 8.73; Ti -6.86 -1.00 6.52; Ti -2.52 3.13 8.73; Ti -3.97 0.61 8.73; Al 6.15 -0.22 -7.73; Ti 4.70 0.62 8.93; Al 0.39 1.47 -10.12; Al -1.08 -1.07 -10.12; Sc 1.81 -1.05 -10.09; Ti -5.40 -1.87 8.73; Al -2.54 1.47 -10.12; Al 3.24 1.46 -10.12; Al 0.35 -3.54 -10.12; Sc -3.97 -1.05 -10.09; Al 1.81 3.94 -10.12; Al -2.50 -3.54 -10.12; Al 0.41 -0.24 11.12; Al 3.27 -3.54 -10.12; Al 4.70 -1.07 -10.12; Ti -6.86 0.62 8.93; Al -1.08 2.35 11.12; Al -2.57 -0.24 11.12; Al 3.21 -0.24 11.12; Ti 7.59 0.61 8.73; Sc 1.81 2.29 11.23; Sc -1.08 -2.71 11.23; Al 0.32 4.77 11.12; Al -3.97 -2.66 11.12; Sc -3.97 2.29 11.23; Al -2.48 4.77 11.12; Al -5.37 -0.24 11.12; Sc 7.59 -1.05 -10.09; Al -6.86 2.35 11.12"}, "run_times": ["relaxations with the learned potential PET-MAD, which propose the guest's sites, 3 runs (108 to 120 atoms): 119 to 160 s each on 16 vCPUs (AMD EPYC, Intel Xeon).", "r²SCAN relaxation in our DFT code, 12 runs (108 to 120 atoms): 44 to 3,231 s each on 8 vCPUs (AMD EPYC, AMD EPYC 9755, Intel Xeon).", "r²SCAN single point, with a search for lower electronic states, in our DFT code, 5 runs (108 to 120 atoms): 219 to 2,464 s each on 8 vCPUs (AMD EPYC, Intel Xeon).", "PBEsol stresses of the perfect crystal, for its lattice, in our DFT code (4 atoms): 5 s on 16 vCPUs (AMD EPYC).", "PBEsol single point, with a search for lower electronic states, in our DFT code, 4 runs (108 to 120 atoms): 105 to 881 s each on 8 vCPUs (AMD EPYC, Intel Xeon).", "RPBE stresses of the perfect crystal, for its lattice, in our DFT code (4 atoms): 5 s on 16 vCPUs (AMD EPYC).", "RPBE single point, with a search for lower electronic states, in our DFT code, 4 runs (108 to 120 atoms): 114 to 930 s each on 8 vCPUs (AMD EPYC, Intel Xeon).", "r²SCAN single point, with a search for lower electronic states, in our DFT code, 2 runs (120 atoms): 1,505 to 1,513 s each on 16 vCPUs (AMD EPYC, AMD EPYC 9R45).", "r²SCAN single point, with a search for lower electronic states, in our DFT code (120 atoms): 70 s on one H100.", "PBEsol single point, with a search for lower electronic states, in our DFT code (120 atoms): 1,806 s on 16 vCPUs (Intel Xeon).", "PBEsol single point, with a search for lower electronic states, in our DFT code (120 atoms): 39 s on one H200.", "RPBE single point, with a search for lower electronic states, in our DFT code (120 atoms): 3,165 s on 16 vCPUs (Intel Xeon).", "RPBE single point, with a search for lower electronic states, in our DFT code (120 atoms): 40 s on one H200.", "PBEsol single point, with a search for lower electronic states, in our DFT code (120 atoms): 38 s on one H100.", "RPBE single point, with a search for lower electronic states, in our DFT code (120 atoms): 40 s on one H100."]}